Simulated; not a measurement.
{"formula": "CdAl2Te4", "space_group": "I-4", "property": "point defect", "of": {"defect": "Li on Cd's site"}, "method": {"name": "r²SCAN+rVV10 supercell at one k-point, searched from several starting structures in PBEsol, corrected for its size, and set against HSE06's band edges", "program": "VASP 6.6.1, with our DFT code for the band edges and the permittivity, and pydefect 0.10.1 for the correction", "known_error": "Twenty-four acceptors' levels were 0.26 eV from measured ones on average, and mostly too deep, and localised holes were up to 0.8 eV too deep; formation energies were 0.5 eV off for Schottky and Frenkel pairs, nearly all in halides, and a like calculation of neutral oxygen vacancies was 0.8 eV off."}, "notes": ["Charges from +1 to −1 were calculated, in a supercell of 56 atoms whose images lie 12.4 Å apart. There, at one mean-value k-point, away from Γ, VASP relaxed eight defect structures with PBEsol, and then, with r²SCAN+rVV10, the best at each charge that the defect held. A relaxation stops, often at its first step in the second functional, once it is predicted to gain under 4 meV more in the first or 8 meV in the second, and that gain is counted. One that runs out of steps may have up to 50 meV left. The size correction (after Kumagai and Oba) uses a static permittivity of 9.5 to 9.6 by axis.", "The remaining notes are on the crystal's structure and ground state.", "The gap in r²SCAN+rVV10 is typically 20 to 30% too narrow, by our tests.", "With spin–orbit coupling a gap in r²SCAN+rVV10 is usually too narrow, so it needn't be nearer the real one than the gap without."], "caution": "Some of these results are doubtful; see the notes after them.", "values": {"host_band_gap_eV": 2.57, "stable_charges": [0, -1], "further_charges_may_be_stable": true, "transition_levels": [{"charges": "0/-1", "above_valence_band_eV": 0.4, "below_conduction_band_eV": 2.18}], "formation_energy_with_fermi_level_at_valence_band_top_eV": {"0": 0.81, "-1": 1.21}, "formation_energy_with_fermi_level_in_mid_gap_eV": -0.08, "growth_for_these_energies": {"favours_the_defect": "most", "chemical_potentials_from_elements_at_0_K_eV": {"Li": -1.98, "Cd": -1.22}, "in_equilibrium_with": ["solid Al₂Te₃ from the Materials Project", "solid Al₂Te₅ from the Materials Project", "solid LiAlTe₂ from the Materials Project"]}, "unpaired_electrons": {"0": 1, "-1": 0}, "capture_of_a_carrier": {"charge_before": 0, "captures": "electron", "zero_phonon_line_eV": 2.18, "relaxation_energy_eV": 0.28, "mean_phonon_energy_meV": 27, "huang_rhys_factor": 10.5, "classical_barrier_to_nonradiative_capture_eV": 3.18, "emission_peak_if_radiative_eV": 1.9, "emission_width_at_300_K_eV": 0.3}}, "structure": {"cell": {"a": 6.193, "c": 11.782}, "sites": [["Cd", "2a", 0, 0, 0], ["Al", "2b", 0, 0, 0.5], ["Al", "2c", 0, 0.5, 0.25], ["Te", "8g", 0.2261, 0.2455, 0.6378]], "relaxed_in": "r²SCAN+rVV10", "starting_structure": "a calculated one from the Materials Project"}, "ground_state": {"method": "r²SCAN+rVV10", "program": "our DFT code", "energy_above_hull_meV_per_atom": 0, "magnetic_order": "none"}, "notes_on_the_results": {"notes": ["Aligned by the mean electrostatic potential, HSE06's valence-band top lies 0.25 eV below r²SCAN+rVV10's, and its conduction-band bottom 0.12 eV above r²SCAN+rVV10's, whose gap is 2.20 eV with the supercell's settings. These values leave out spin–orbit coupling, which narrows the ground state's gap by 0.26 eV. Unless it is said below, a deep level stays put while those edges move, so its depth changes by that edge's shift.", "At the level (0/−1) the hole is localised on a single Te (one with 2 Al and 1 Li neighbours), though it is at the point of spreading. Its energy is taken from the orbital that it empties, in the distorted cell with that orbital filled, since r²SCAN would spread it out, and moves with the valence-band top from r²SCAN to HSE06. It isn't known whether the defect can turn positive, since no starting structure put a second hole into the first one's distortion.", "At a charge of −1, it has 4 Te at 2.76 Å, where Cd had 4 Te at 2.83 Å. At a charge of 0 the defect has the localised hole. 51% of its orbital is on one Te, with 20% in all on two more Te nearby. The first Te's 2 bonds to Al, of 2.59 Å, lengthen by 0.08 Å, and its bond to Li, of 2.77 Å, lengthens by 0.05 Å. The Te moves 0.31 Å relative to those neighbours.", "At a charge of 0 the defect can capture an electron from the conduction-band bottom, which frees 2.18 eV. The atoms then move, by 4.6 amu^½ Å in mass-weighted distance, and give 0.28 eV to phonons, so the emission peaks at 1.90 eV. Of that relaxation, 0.06 eV is the correction for the cell's size, mostly for the ions' polarisation beyond it. The motion and its forces are only those within the cell. By the forces that set off that motion, the phonons' mean energy is 27 meV, and so the Huang–Rhys factor is 10. That makes the band 0.21 eV wide at half its height in the cold, and 0.30 eV at 300 K. The two states' parabolas cross 3.2 eV up, which is the classical barrier to capture without light. Any error in HSE06's gap passes into these energies. Stiff modes rule the phonons' mean energy, so the Huang–Rhys factor is a lower bound. In our tests in GaN, this method's emission peaks were 0.15 to 0.9 eV too low.", "With the Fermi level less than 1.36 eV below the conduction-band bottom its energy is below zero, so it would form until it had pushed the Fermi level back.", "Only the nearest neighbours are listed, so longer bonds may be left out. HSE06 often makes so wide a gap too narrow, by a few tenths of an eV or, in the widest, by over 2 eV, so levels may lie further from one edge or both than is given, and one just inside the true gap may be missed. The edges' error also passes into the formation energies of charged states, and of those with a shallow or localised carrier."]}, "run_times": {"this_property": ["Our DFT code, r²SCAN single point, 2 runs (7 atoms): 9 s (4×4×4 k-mesh) and 17 s (200 k-points) on 4 vCPUs (AMD EPYC).", "Our DFT code, r²SCAN single point with band energies, 2 runs (7 atoms, 4×4×4 k-mesh): 11 s (bands at 26 k-points) and 18 s (bands at 62 k-points) on 4 vCPUs (AMD EPYC).", "Our DFT code, HSE06 single point with band energies (7 atoms, 4×4×4 k-mesh, bands at 2 k-points): 56 s on 16 vCPUs (AMD EPYC).", "Our DFT code, r²SCAN single point with band energies (7 atoms, 75 k-points, bands at 4 k-points): 9 s on 4 vCPUs (Intel Xeon 6975P-C).", "Our DFT code, r²SCAN DFPT Γ-point phonons, permittivity and Born charges with their ground state (7 atoms, 75 k-points, 7×7×7 k-mesh for the density and further k-points of its own for the field's response): 2.2 min on 4 vCPUs (AMD EPYC 9R45).", "pydefect, finite-size charge corrections, 14 runs: 2 to 4 s each on 4 vCPUs (Intel Xeon), summing to 32 s.", "Its runs, timed or not, include those on the perfect crystal, and any on an element, but not those behind its hull of competing phases."]}}